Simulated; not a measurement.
{"formula": "Ba4BiInO8", "space_group": "Cmmm", "property": "spin–orbit splittings at the band edges", "method": {"name": "r²SCAN with spin–orbit coupling", "program": "dft", "known_error": "In our tests on 11 semiconductors with no atom heavier than tellurium, r²SCAN's split-off energies were typically 5% under the measured ones (in Carrier and Wei, arXiv:cond-mat/0403409), while its gaps are usually too narrow, and its spin splittings have had only one test against measurement (Sakano et al., arXiv:1205.3005)."}, "notes": ["The bands, and so the gap, were made self-consistent with spin–orbit coupling, with no atom moved.", "The crystal has an inversion, which with time reversal keeps every level twofold, so no band's spins are split.", "Coordinates of k are in the reciprocal axes of the conventional cell.", "The remaining notes are on the crystal's structure and ground state.", "The gap of an oxide of Zn, Cd, In or tetravalent Sn in r²SCAN is often half the real one."], "structure": {"cell": {"a": 6.022, "b": 13.324, "c": 6.026}, "sites": [["Ba", "4i", 0, 0.3556, 0], ["Ba", "4j", 0, 0.1472, 0.5], ["Bi", "2a", 0, 0, 0], ["In", "2c", 0.5, 0, 0.5], ["O", "4i", 0, 0.1596, 0], ["O", "4j", 0, 0.3395, 0.5], ["O", "8o", 0.2465, 0, 0.2436]], "relaxed_in": "r²SCAN", "starting_structure": "a calculated one, made by putting other elements into a structure from the Materials Project or the Crystallography Open Database and relaxing it with the learned potential PET-OMat"}, "values": {"r²SCAN_gap_without_the_coupling_eV": 1.92, "r²SCAN_gap_with_the_coupling_eV": 1.94, "valence_top_at": "near k = (0.57, 0.04, 0.49)", "conduction_bottom_at": "Γ", "valence_spin_splitting_meV": 0, "valence_spin_splitting_coefficient_α_eV_Å": 0, "conduction_spin_splitting_meV": 0, "conduction_spin_splitting_coefficient_α_eV_Å": 0}, "ground_state": {"method": "r²SCAN", "program": "dft", "energy_above_hull_meV_per_atom": 0, "magnetic_order": "none"}, "notes_on_the_results": {"notes": ["Without the coupling, neither edge is a threefold level that lies clear of the other bands, so no split-off energy is given."]}, "run_times": {"this_property": ["r²SCAN+SOC single point with band energies (14 atoms, 36 k-points, with a search for the band edges over many further k-points): 16 s on 16 vCPUs (AMD EPYC)."]}}